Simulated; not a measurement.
{"material": "Im-3m Fe(100) on Fm-3m InTe(100)", "family": "joints between two conductors", "design": {"substrate": "InTe", "film": "Fe", "fit": 1}, "method": "One abrupt interface between two stoichiometric slabs in vacuum, at 0 K, with the film strained to the substrate. Indices are on the axes of each space group's standard setting. Each crystal was relaxed beforehand in r²SCAN+rVV10 in VASP. The learned potential PET-MAD ranked its faces and endings, and with D3 chose the arrangement, and but for magnetic metals and some other magnets set the film's thinning and inner displacements and each slab's far face, which DFT holds as they are. r²SCAN+rVV10 in our DFT code (PAW, 480 eV, dipole correction) relaxed up to 6 Å on each side of the interface, and the same atoms of each slab alone, for up to three pairs of endings. The values are those of the pair with the highest work of separation less the cost of its two cuts, which is the potential's less what the bare slabs gain in DFT.", "check_against_measurements": {"summary": "The works were compared with published values for 30 pairs. The 6 pairs of solid elements, whose values rest on estimated surface energies, were 0.27 J/m² off (root mean square), but the 24 of a metal on a carbide, nitride or boride, mostly measured as liquid drops and then raised by 28% (the median by which the solid metals' calculated surface energies exceed their liquids' measured surface tensions), were 1.3 J/m² too high on average, and their differences hardly beat predicting none (1.15 against 1.26 J/m²). The work functions of 41 faces, nearly all of elements, were 0.31 eV off, and 0.11 eV too low on average. Works between other compounds, and the distance, are unchecked. About a fifth of the library was added after this comparison: most of its magnets, ordered alloys and semimetals, every crystal of over 24 atoms, and those with Pr, Nd or a noble gas.", "properties": {"work of separation": {"bar": "missed, with an error in a change of 1.18 J/m², against a bar of 0.45 and 1.44 for predicting no change", "least_change_taken_as_resolved": "1.45 J/m²"}, "contact potential": {"bar": "missed, with an error in a change of 0.41 eV, against a bar of 0.30 and 0.82 for predicting no change", "least_change_taken_as_resolved": "0.45 eV"}}}, "warnings": ["Nothing tests how far the two crystals would react in time, or whether this interface could be grown. Other faces, endings or oxygen contents can give very different values."], "substrate": {"formula": "InTe", "space_group": "Fm-3m", "lattice_lengths_A": [6.197, 6.197, 6.197], "face": "(100)", "cells_in_the_ending": 1, "outer_planes_before_relaxing": "InTe, InTe at 3.1 Å", "on_the_relaxed_bare_face": "each element's outermost atom lies at a depth of 0.0 Å for Te and 0.3 Å for In", "bare_work_function_eV": 4.37}, "film": {"formula": "Fe", "space_group": "Im-3m", "lattice_lengths_A": [2.855, 2.855, 2.855], "face": "(100)", "cells_in_the_ending": 1, "outer_planes_before_relaxing": "Fe, Fe at 1.4 Å, Fe at 2.9 Å", "note": "The lattice lengths are the unstrained crystal's, and the bare levels the strained film's.", "bare_work_function_eV": 3.93}, "fit": "5 cells of Fe(100) on 2 of InTe(100), with [012] along [001], in 38.4 Å² and 61 atoms; the film is strained by −2.9% and −2.9% in the plane and +3.2% along its normal", "values": {"work_of_separation_J_per_m2": 1.67, "shortest_distance_across_A": 2.62, "contact_potential_eV": -0.44}, "standard_errors": {}, "definitions": {"work_of_separation_J_per_m2": "The energy to part the interface into two relaxed slabs, with the film still strained.", "shortest_distance_across_A": "The shortest distance between an atom of the substrate and one of the film.", "contact_potential_eV": "The film's work function less the substrate's, on the bare faces that join."}, "search": ["the learned potential PET-MAD, with D3's dispersion, relaxed 32 placings, and has a work of separation of 3.01 J/m² for this one", "InTe ends, before relaxing and in one cell of its face, in InTe, InTe at 3.1 Å", "the potential has no spin, and was given Cr in place of Fe", "in the search, ferromagnetic Fe kept its bulk's structure throughout"], "other_endings": [], "bonding": "shortest distance across 2.62 Å (Fe–Te, the film's atom first); contacts within 1.17 times their covalent radii and 0.7 Å of both atoms' shortest: Fe–Te 20.8 per nm² at 2.62–3.07 Å, Fe–In 15.6 per nm² at 2.71–3.20 Å", "structure": {"cell_A": [[4.382, 4.382, 0.0], [-4.382, 4.382, 0.0], [0.0, 0.0, 38.4]], "symbols": "In Te In Te In Te In Te In Te In Te In Te In Te Fe Fe Fe Fe Fe Fe Fe Fe Fe Fe Fe Fe Fe Fe Fe Fe Fe Fe Fe Fe Fe Fe Fe Fe Fe Fe Fe Fe Fe Fe Fe Fe Fe Fe Fe Fe Fe Fe Fe Fe Fe Fe Fe Fe Fe", "substrate_atoms": 16, "positions_from_the_learned_potential_A": [[-2.19, 6.56, 7.88], [-0.0, 8.76, 7.6], [0.0, 8.76, 10.71], [-2.19, 6.57, 10.9], [-2.18, 6.42, 13.96], [4.25, 4.4, 14.0], [3.67, 4.53, 16.83], [-1.86, 5.9, 17.16], [2.19, 6.56, 7.88], [-0.0, 4.38, 7.6], [0.0, 4.38, 10.71], [2.19, 6.57, 10.9], [-2.21, 2.33, 13.96], [0.12, 4.36, 14.0], [0.66, 4.18, 16.84], [-2.59, 2.8, 17.17], [1.72, 3.03, 30.8], [-1.78, 5.66, 29.33], [1.72, 3.03, 27.85], [-1.78, 5.66, 26.38], [1.72, 3.03, 24.91], [-1.78, 5.66, 23.43], [1.72, 3.03, 21.96], [-1.78, 5.66, 20.49], [1.72, 3.03, 19.01], [-0.03, 6.54, 30.8], [0.85, 4.78, 29.33], [-0.03, 6.54, 27.85], [0.85, 4.78, 26.38], [-0.03, 6.54, 24.91], [0.85, 4.78, 23.43], [-0.03, 6.54, 21.96], [0.85, 4.78, 20.49], [-0.03, 6.54, 19.01], [-3.54, 4.78, 30.8], [-2.66, 3.03, 29.33], [-3.54, 4.78, 27.85], [-2.66, 3.03, 26.38], [-3.54, 4.78, 24.91], [-2.66, 3.03, 23.43], [-3.54, 4.78, 21.96], [-2.66, 3.03, 20.49], [-3.54, 4.78, 19.01], [-0.91, 3.91, 30.8], [-0.03, 2.15, 29.33], [-0.91, 3.91, 27.85], [-0.03, 2.15, 26.38], [-0.91, 3.91, 24.91], [-0.03, 2.15, 23.43], [-0.91, 3.91, 21.96], [-0.03, 2.15, 20.49], [-0.91, 3.91, 19.01], [2.6, 5.66, 30.8], [3.48, 3.91, 29.33], [2.6, 5.66, 27.85], [3.48, 3.91, 26.38], [2.6, 5.66, 24.91], [3.48, 3.91, 23.43], [2.6, 5.66, 21.96], [3.48, 3.91, 20.49], [2.6, 5.66, 19.01]], "relaxed_positions_A": [[-2.19, 6.56, 7.88], [-0.0, 8.76, 7.6], [0.0, 8.76, 10.71], [-2.19, 6.57, 10.9], [-2.2, 6.49, 13.94], [4.3, 4.38, 14.05], [3.77, 4.42, 16.92], [-2.01, 6.05, 17.2], [2.19, 6.56, 7.88], [-0.0, 4.38, 7.6], [0.0, 4.38, 10.71], [2.19, 6.57, 10.9], [-2.19, 2.27, 13.95], [0.08, 4.38, 14.08], [0.59, 4.32, 16.95], [-2.42, 2.69, 17.26], [1.73, 3.03, 31.05], [-1.77, 5.66, 29.57], [1.73, 3.03, 28.1], [-1.77, 5.66, 26.63], [1.73, 3.03, 25.15], [-1.77, 5.66, 23.67], [1.72, 3.04, 22.18], [-1.79, 5.69, 20.72], [1.59, 3.16, 19.2], [-0.02, 6.53, 31.05], [0.86, 4.78, 29.57], [-0.02, 6.53, 28.1], [0.86, 4.78, 26.63], [-0.02, 6.53, 25.15], [0.86, 4.78, 23.68], [-0.02, 6.54, 22.2], [0.84, 4.83, 20.72], [-0.04, 6.54, 19.11], [-3.53, 4.78, 31.05], [-2.65, 3.03, 29.57], [-3.53, 4.78, 28.1], [-2.65, 3.03, 26.63], [-3.53, 4.78, 25.15], [-2.65, 3.03, 23.67], [-3.51, 4.78, 22.18], [-2.64, 3.0, 20.7], [-3.47, 4.75, 19.16], [-0.9, 3.9, 31.05], [-0.02, 2.15, 29.57], [-0.9, 3.9, 28.1], [-0.02, 2.15, 26.63], [-0.9, 3.9, 25.15], [-0.02, 2.15, 23.67], [-0.91, 3.91, 22.17], [-0.02, 2.15, 20.71], [-0.93, 3.97, 19.17], [2.61, 5.66, 31.05], [3.49, 3.9, 29.57], [2.61, 5.66, 28.1], [3.49, 3.9, 26.63], [2.61, 5.66, 25.15], [3.49, 3.9, 23.68], [2.62, 5.65, 22.18], [3.51, 3.86, 20.72], [2.75, 5.5, 19.19]], "largest_force_eV_per_A": 0.071}, "run_times": ["structure search with the learned potential PET-MAD and D3 (61 atoms): 101 s on 16 vCPUs (AMD EPYC).", "r²SCAN+rVV10 relaxation of a slab in our DFT code, 3 runs (16 to 61 atoms): 27 to 1,257 s each on 16 vCPUs (AMD EPYC).", "r²SCAN+rVV10 single point of a slab in our DFT code, 3 runs (16 to 61 atoms): 31 to 318 s each on 16 vCPUs (AMD EPYC, Intel Xeon)."]}